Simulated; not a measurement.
{"material": "amorphous Si₅₄B₄₆ oxynitride with 10% N", "nominal_atomic_percent": {"B": 17.13, "N": 6.28, "O": 56.49, "Si": 20.11}, "how_its_cells_were_made": "The learned potential PET-MAD-S 1.6 cooled 6 melts of about 99 atoms (starting temperature 4200 to 4400 K) at 120 K/ps, with its pressure corrected to DFT's, to 45% of their starting temperature, and then to 300 K in a few ps. VASP, in r²SCAN+rVV10 without spin, then relaxed each glass's atoms and volume at 0 K. Springs kept the hot anions from pairing. So fast a quench leaves more disorder than a real glass has, and the composition may really crystallise or unmix.", "caution": "Some of these results are doubtful; see the notes after them.", "cell": "Number 4 of 6. One cell's values scatter about the glass's.", "atoms_in_the_cell": {"B": 18, "N": 6, "O": 58, "Si": 20}, "structure": {"method": "A learned potential's quench, last relaxed in r²SCAN+rVV10 by our DFT code.", "cubic_cell_side_angstrom": 11.143, "positions_angstrom": {"B": [[10.16, 10.92, 7.92], [7.76, 3.31, 10.4], [0.17, 3.15, 6.78], [2.32, 9.91, 4.74], [10.05, 6.84, 5.85], [2.96, 5.91, 1.47], [6.88, 6.78, 7.39], [5.88, 1.23, 6.8], [0.61, 9.26, 8.14], [1.6, 4.82, 10.63], [6.25, 4.44, 3.11], [10.71, 1.61, 4.91], [3.35, 3.65, 9.36], [1.67, 10.93, 2.57], [5.48, 10.93, 4.84], [7.8, 2.68, 6.42], [10.47, 8.24, 3.09], [10.96, 4.49, 1.1]], "N": [[4.98, 0.48, 10.66], [2.76, 7.24, 2.05], [5.62, 10.55, 3.63], [5.22, 0.1, 6.17], [5.87, 6.73, 8.41], [7.23, 8.22, 7.28]], "O": [[2.08, 4.1, 9.59], [8.21, 9.76, 5.17], [5.66, 1.49, 8.11], [3.64, 5.01, 2.2], [4.42, 4.46, 9.13], [6.74, 2.47, 10.7], [9.79, 0.66, 4.59], [2.0, 9.84, 1.84], [7.01, 5.15, 4.0], [2.45, 8.59, 4.43], [5.35, 6.08, 10.97], [10.41, 9.46, 3.7], [10.75, 3.41, 8.01], [0.48, 3.54, 1.81], [7.72, 6.71, 0.89], [4.57, 8.88, 7.32], [1.77, 8.56, 7.85], [0.22, 10.38, 7.47], [2.46, 5.55, 0.26], [2.74, 10.33, 5.96], [9.46, 7.83, 2.29], [3.59, 11.05, 8.36], [3.47, 6.99, 9.3], [8.97, 10.33, 7.57], [0.14, 6.4, 6.16], [6.44, 4.61, 1.77], [9.0, 2.87, 10.01], [2.71, 2.74, 3.05], [10.86, 1.97, 6.22], [0.27, 2.31, 3.99], [2.11, 5.93, 4.49], [0.89, 6.55, 9.21], [10.18, 0.88, 8.72], [1.21, 0.92, 1.96], [10.06, 7.19, 10.95], [9.72, 8.03, 6.4], [9.91, 5.23, 1.59], [7.24, 5.71, 6.63], [0.28, 4.74, 10.98], [3.89, 9.09, 0.21], [4.47, 2.71, 1.05], [10.92, 8.88, 9.16], [0.39, 7.42, 3.28], [8.22, 10.65, 2.73], [6.27, 9.81, 1.07], [2.48, 6.04, 7.09], [9.23, 6.1, 5.03], [8.32, 2.35, 7.62], [8.39, 3.63, 5.63], [1.08, 3.96, 6.16], [1.37, 8.26, 11.11], [1.82, 10.9, 3.93], [7.56, 4.66, 10.52], [6.68, 2.01, 6.0], [3.49, 2.3, 9.33], [5.26, 3.57, 3.5], [6.45, 1.15, 1.77], [5.86, 9.3, 9.62]], "Si": [[6.64, 10.78, 2.34], [5.23, 9.94, 10.99], [1.98, 7.3, 3.58], [7.95, 5.15, 5.3], [9.6, 2.38, 8.59], [2.18, 7.04, 8.32], [9.14, 10.44, 4.03], [1.17, 2.38, 2.69], [9.31, 6.7, 1.15], [2.56, 8.61, 0.99], [8.52, 9.09, 6.61], [5.66, 1.73, 0.5], [4.76, 6.01, 9.44], [4.45, 1.04, 9.13], [1.46, 5.53, 5.93], [0.21, 7.68, 10.17], [5.83, 8.44, 8.26], [3.96, 10.32, 6.97], [6.73, 5.52, 0.47], [4.02, 3.46, 2.43]]}}, "density": {"method": "The volume that VASP's r²SCAN+rVV10 gave after the learned potential's quench.", "known_error": "It was 4% from the measured density (root mean square) in 45 oxide glasses and dense films.", "g_per_cm3": 2.12}, "thermal_conductivity": {"method": "Calculated by the harmonic theory of Allen and Feldman, in r²SCAN+rVV10 without spin, by our plane-wave PAW DFT code. That relaxed the cell's atoms again at its volume, to 0.003 eV/Å, and found its force constants by perturbation theory, at 500 eV and Γ. They were interpolated to 4×4×4 wavevectors, with the long-ranged forces of the Born charges. A mode's diffusivity sums its couplings to the others by the heat flux, and we gave that sum's delta function a Gaussian's standard deviation of 1.7 meV, which is four spacings of the lower half of the modes. The modes have Bose–Einstein statistics, and the structure is frozen at every temperature. Anharmonicity, the long free paths of sound waves, any electrons' heat and a film's interfaces are left out.", "known_error": "It usually reads low, and it failed its check on films. For about 55 bulk oxide glasses at room temperature, it gave a median 0.8 of the measured value, and 0.65 to 1.1 for eight in ten. About a quarter of those were measured as diffusivities, which we multiplied by our own heat capacities. For 19 oxide and nitride films the median was 0.8 too, but that range was 0.5 to 1.6, and it predicted the changes between one laboratory's films no better than assuming none. In–Zn and In–Ga–Zn oxides read 0.45 to 0.75, and no oxide of Hf or Zr could be checked. Other temperatures are nearly unchecked, and the cold values can be much lower still, as Si₃N₄'s was at 100 K.", "cautions": ["Some of these results are doubtful; see the notes after them."], "at_300_k_w_per_m_k": 0.788, "along_x_y_and_z_at_300_k_w_per_m_k": [0.724, 0.846, 0.795], "by_temperature_w_per_m_k": {"100 K": 0.391, "150 K": 0.537, "200 K": 0.645, "250 K": 0.726, "300 K": 0.788, "400 K": 0.878, "500 K": 0.938, "600 K": 0.98}, "notes_on_the_results": {"cautions": ["In this cell, some interpolated modes away from Γ are imaginary, and are left out."]}}, "dielectric_response": {"method": "Perturbation theory in r²SCAN+rVV10 by our DFT code, on a shifted 2×2×2 mesh, with the ions' part from the harmonic modes at Γ. One soft mode can dominate that part in a cell.", "known_error": "These weren't themselves checked against measurements. In 356 oxide cells both constants were a median 2% above those of a method in VASP, whose static constant erred by about 25% against measured oxides. That one was 1.6 to 1.8 times too high for five of nine films with much La or Zr, and only 0.4 to 0.6 of the four highest measured constants, those of Nb₂O₅, SrTa₂O₆, LaLuO₃ and a bismuth borate.", "electronic_dielectric_constant": 2.27, "static_dielectric_constant": 3.91, "mean_born_charges_e": {"B": 2.2, "N": -1.91, "O": -1.63, "Si": 3.31}}, "notes_on_the_results": {"caution": ["In this cell, as last relaxed in r²SCAN+rVV10 by our DFT code, boron has only two neighbours within 2 Å at 1 of 18 sites. The learned potential's fast quench often leaves such atoms, which a real glass needn't have. In r²SCAN+rVV10, cells with them typically have a harmonic mode at 1,800 to 2,100 cm⁻¹, which cells without them lack."]}, "run_times": ["r²SCAN+rVV10 relaxation, perturbation theory with a field and Allen–Feldman sums in our DFT code (102 atoms): 398 s on 16 vCPUs (AMD EPYC)."]}